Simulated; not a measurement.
{"fragment": "Ru(CH3NC(CH3)NCH2)(Me-amd)", "formula": "RuC8H17N4", "abbreviations": {"Me-amd": "N,N'-dimethylacetamidinate, C4H9N2"}, "face": "RuAl(110)", "about": "Part of a network of reactions for the thermal atomic layer deposition of RuAl on itself. The slab was cut from the crystal at rev-vdW-DF2's lattice (a = 2.993 Å), and is 6.3 Å thick, with its lowest 50% of atoms held and Al and Ru outermost. In rev-vdW-DF2 its surface energy is 42% above that of the lowest face that was tried, (100), at chemical potentials midway between those of the film's equilibria with its two neighbouring solids. In rev-vdW-DF2's tests of this slab with Cl, CO and an adatom, a finer k-mesh than the energies' moved an energy of adsorption by up to 0.007 eV (0.4%), a wider cell (where the site was the same) by 0.01 eV (0.6%), and more held layers by 0.05 eV (2.7%), where the percentages are of those energies' mean size. The clean slab has no moment in rev-vdW-DF2, but r²SCAN+rVV10 has a magnetic state that is 1 meV an atom lower, which isn't used.", "method": "Plane-wave PAW DFT. rev-vdW-DF2 made the structures and vibrations, from starts that learned potentials proposed, and r²SCAN+rVV10, optB88-vdW and RPBE are single points on those structures. optB88-vdW is close kin to rev-vdW-DF2, so their agreement shows little, and RPBE has no dispersion, so it binds large fragments too weakly. A star marks what is adsorbed. Each fragment is alone in its cell on a clean face, where a film that grows is crowded and rough. Energies are electronic, with no zero-point energy unless they say so. The slab is Al56Ru56, with its lowest 56 atoms held, in a cell of 1.77 nm² by 25 Å, with a dipole correction. Its k-mesh is 2×2 shifted for structures and 3×3 shifted for energies, which are extrapolated from a Gaussian smearing of 0.2 eV. Each energy had a search for lower electronic states. rev-vdW-DF2's also tested for a magnet, and the other methods have spin only where it found one. Free molecules and solids were relaxed in rev-vdW-DF2 too, in cells and meshes of their own, and each method has one cutoff for them and the slab. Atoms count as bonded within 1.22 times the sum of their covalent radii plus 0.1 Å, and hollows of different stacking aren't told apart. Wavenumbers are with the slab held still, so by the reduced mass the stretch of a bond to one of its atoms is too low, by up to about half where that atom is much the lighter.", "search": "The learned potential PET-MAD relaxed 112 starts, which were made by docking it at random sites. It then tried 96 changes to the lowest. Another learned potential relaxed 144 more starts. DFT relaxed 4 of the proposed structures.", "known_errors": ["Against 9 binding energies of H, O and small molecules on Ru, Rh and Ir, derived from measurements, the mean absolute error was 0.33 eV (29% of the mean size) in rev-vdW-DF2, 0.49 (43%) in r²SCAN+rVV10, 0.33 (29%) in optB88-vdW and 0.29 (25%) in RPBE. In rev-vdW-DF2, all of them were too strong. RPBE's error is mostly that of NH₃ and two alkanes, which it binds too weakly or not at all. In rev-vdW-DF2, 7 differences between them of over 0.2 eV (0.61 on average) were 25% off, and 100% had the right sign. So rev-vdW-DF2 missed our pass mark (0.2 eV and 25%, with differences under 50% off and 85% right in sign). Trends between faces are barely tested. No measured case had a halogen, a precursor or a large ligand, or was on Mo or a compound.", "In all 26 whole reactions that were checked against tabulated enthalpies (of metal halides, carbonyls and RuO₄), all four methods put the way from the gaseous precursor to the film too far uphill, by a mean 1.6 to 1.9 eV a molecule (47% to 57% of the mean size). Their spread doesn't show this error, and how it's shared among the steps is unknown.", "A random 75 early fragments were searched again, about three times as hard and from another seed. In rev-vdW-DF2 that found a state over 0.1 eV lower (3% of a mean formation energy) in 6 of them, by at most 0.8 eV. The larger ones among them had had about 50 to 65 starts on PET-MAD, where later ones have 112."], "first_starts_that_became_something_else_on_PET-MAD": {"Ru(CH3NC(CH3)NCH)(Me-amd)* + H*": 1}, "formation_energy_eV": {"reaction": "Ru(solid) + 8 CH4(g) + 4 NH3(g) → Ru(CH3NC(CH3)NCH2)(Me-amd)* + 13.5 H2(g)", "rev-vdW-DF2": 6.76, "r²SCAN+rVV10": 7.68, "optB88-vdW": 6.64, "RPBE": 11.32, "range": "4.68 eV, 58% of their mean size (1.04 eV without RPBE)", "signs": "agree"}, "in_rev-vdW-DF2": {"bonded": "Ru to 1 Al and 3 Ru; C to 1 Ru (×3); N to 1 Ru (×4)", "bonds_to_the_slab_Å": {"Ru1–Al(s)": [2.29], "Ru1–Ru(s)": [2.94, 2.96, 3.07], "C2–Ru(s)": [2.18], "N5–Ru(s)": [2.14], "C6–Ru(s)": [2.19], "N11–Ru(s)": [2.11], "N20–Ru(s)": [2.07], "C21–Ru(s)": [2.21], "N26–Ru(s)": [2.08]}, "own_bonds_Å": {"Ru1–N5": 2.08, "C2–N5": 1.38, "N5–C6": 1.45, "C6–C7": 1.5, "Ru1–N11": 2.1, "C6–N11": 1.41, "N11–C12": 1.46, "Ru1–N20": 2.1, "C16–N20": 1.47, "N20–C21": 1.47, "C21–C22": 1.51, "Ru1–N26": 2.06, "C21–N26": 1.41, "N26–C27": 1.46}, "bader_charge_e": -1.15, "bader_charges_e": {"Ru1": 0.29, "C2": 0.28, "N5": -1.07, "C6": 0.54, "C7": 0.02, "N11": -1.03, "C12": 0.34, "C16": 0.32, "N20": -0.96, "C21": 0.52, "C22": 0.01, "N26": -1.03, "C27": 0.34}, "work_function_eV": {"clean": 4.91, "with_it": 3.83}, "d_band_centre_of_the_bonded_atoms_when_clean_eV": -0.83, "largest_move_of_a_slab_atom_Å": 0.38, "wavenumbers_cm-1": "69 87 94 111 150 160 169 180 187 205 215 219 228 235 246 261 263 283 300 319 331 335 344 360 364 394 416 432 520 527 544 548 565 606 709 737 740 865 869 908 1006 1011 1020 1049 1078 1081 1084 1089 1094 1104 1125 1130 1176 1180 1262 1289 1299 1351 1353 1380 1387 1388 1410 1411 1413 1416 1422 1425 1428 1432 1434 1439 1447 2896 2901 2904 2906 2909 2955 2968 2973 2977 2979 2998 3011 3012 3019 3029 3031 3083", "poses_and_their_eV_above_it_on_the_structures_mesh": [["Ru to 1 Al and 3 Ru; C to 1 Ru (×3); N to 1 Ru (×4)", 0.0], ["Ru to 1 Al and 3 Ru; C to 1 Ru (×2); N to 1 Ru (×4)", 0.19], ["Ru to 2 Al and 2 Ru; C to 1 Ru (×3); N to 1 Ru (×2); N to 1 Al and 1 Ru (×2)", 0.44], ["Ru to 2 Al and 2 Ru; C to 1 Ru (×3); N to 1 Al; N to 1 Ru (×2); N to 1 Al and 1 Ru", 0.46]], "structure_Å": "Ru1 0.00 0.00 1.90; C2 0.17 3.23 2.35; H3 1.19 3.19 2.73; H4 -0.43 4.07 2.73; N5 -0.46 2.01 2.19; C6 -1.90 1.81 2.25; C7 -2.71 2.70 3.14; H8 -2.36 2.62 4.19; H9 -3.78 2.43 3.09; H10 -2.64 3.75 2.83; N11 -2.03 0.41 2.26; C12 -2.97 -0.27 3.15; H13 -2.64 -0.17 4.19; H14 -3.99 0.14 3.04; H15 -3.01 -1.33 2.88; C16 -0.07 -2.85 3.21; H17 0.10 -2.38 4.20; H18 -1.14 -2.95 3.03; H19 0.37 -3.86 3.21; N20 0.50 -2.02 2.14; C21 1.93 -1.70 2.22; C22 2.83 -2.58 3.06; H23 2.56 -2.52 4.13; H24 3.88 -2.26 2.95; H25 2.78 -3.63 2.75; N26 2.00 -0.30 2.30; C27 2.87 0.41 3.22; H28 3.92 0.08 3.12; H29 2.84 1.49 2.98; H30 2.53 0.26 4.26; Al(s) 0.01 0.19 -0.38; Ru(s) -2.40 1.02 0.27; Ru(s) 0.03 -2.35 0.15; Ru(s) 2.38 -0.73 0.30; Ru(s) 0.03 2.73 0.24"}, "run_times": ["a search for a fragment's poses with the learned potential PET-MAD (142 atoms): 1,115 s on 16 vCPUs (Intel Xeon).", "relaxations with a learned potential, and not DFT (142 atoms): 36 s on one shared H100.", "rev-vdW-DF2 relaxation of a slab, 5 runs (112 to 142 atoms): 59 to 366 s each on 16 vCPUs (AMD EPYC, Intel Xeon).", "rev-vdW-DF2 single point on a slab, with a search for lower electronic states, 3 runs (112 to 142 atoms): 43 to 1,091 s each on 16 vCPUs (AMD EPYC, Intel Xeon).", "r²SCAN+rVV10 single point on a slab, with a search for lower electronic states, 2 runs (112 to 142 atoms): 177 to 774 s each on 16 vCPUs (AMD EPYC, Intel Xeon).", "optB88-vdW single point on a slab, with a search for lower electronic states, 2 runs (112 to 142 atoms): 263 to 302 s each on 16 vCPUs (Intel Xeon).", "RPBE single point on a slab, with a search for lower electronic states, 2 runs (112 to 142 atoms): 62 to 69 s each on 16 vCPUs (AMD EPYC).", "rev-vdW-DF2 force constants of an adsorbate by finite differences in the DFT code, 5 runs (142 atoms): 1,189 to 2,127 s each on 16 vCPUs (AMD EPYC, Intel Xeon)."]}